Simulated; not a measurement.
{"formula": "CoOs(NH3)6(SCN)6", "space_group": "P-1", "property": "relaxed structure and formation energy", "method": {"name": "r²SCAN+rVV10", "program": "dft", "known_error": "On molecular and organic crystals with hydrogen in our tests, none with a Hubbard U, it put 14 formation energies 0.1 eV per atom below their measured enthalpies, and made volumes 5% too small, on average. Its competing phases and elements may have used any of our builds. Put on one zero, their energies agreed within 0.13 meV per atom in nine of ten, but about one magnetic run in fifty ended in another state."}, "notes": ["The values with spin–orbit coupling rest on a further run, with no atom moved and the spins started along c. All the others leave it out.", "The hull is built from a list of measured and predicted phases of these elements, in the same method. Most of those were relaxed by a learned potential and then loosely by DFT, which in a few left the potential's cell as it was.", "In our tests the cohesive energies of 22 transition metals missed by 0.4 eV per atom on average, and a compound carries its elements' errors in proportion.", "The formation energy leaves out zero-point energy, which matters with so much hydrogen, and in our tests those of compounds rich in N–H bonds lay 0.06 to 0.19 eV per atom below their measured enthalpies.", "The cohesive energy is relative to free atoms, and not to free molecules.", "A label such as C1 counts that element's sites, in the structure's order.", "Another structure of this formula may hold other molecules, as an isomer does, and then isn't a form of the same compound.", "Its gap is called direct or indirect in the zone of the magnetic cell, which is twice as large as the crystal's primitive cell and folds its bands.", "Without a U, the gap in r²SCAN+rVV10 of a compound with moments on an open d shell can be several times too narrow.", "The magnetic orders were compared without spin–orbit coupling, which is strong on Os, and can change which is lowest.", "r²SCAN+rVV10 can choose the wrong magnetic order, or give one to a crystal that really has none."], "structure": {"cell": {"a": 7.369, "b": 7.691, "c": 9.04, "alpha": 97.58, "beta": 98.11, "gamma": 95.77}, "sites": [["Co", "1a", 0, 0, 0], ["Os", "1h", 0.5, 0.5, 0.5], ["C", "2i", 0.1645, 0.4651, 0.6878], ["C", "2i", 0.2717, 0.8433, 0.4676], ["C", "2i", 0.4729, 0.6596, 0.1695], ["N", "2i", 0.0121, 0.2419, 0.9548], ["N", "2i", 0.1064, 0.9405, 0.8152], ["N", "2i", 0.1353, 0.5433, 0.8], ["N", "2i", 0.1619, 0.8914, 0.3808], ["N", "2i", 0.2513, 0.0455, 0.1122], ["N", "2i", 0.4543, 0.229, 0.8863], ["H", "2i", 0.0276, 0.9757, 0.7237], ["H", "2i", 0.0362, 0.6725, 0.9672], ["H", "2i", 0.0625, 0.7533, 0.1485], ["H", "2i", 0.1224, 0.8098, 0.791], ["H", "2i", 0.1428, 0.2945, 0.9479], ["H", "2i", 0.2338, 0.0111, 0.8242], ["H", "2i", 0.2521, 0.0434, 0.2251], ["H", "2i", 0.3204, 0.1627, 0.0986], ["H", "2i", 0.333, 0.9511, 0.0814], ["S", "2i", 0.209, 0.3565, 0.5291], ["S", "2i", 0.358, 0.504, 0.2419], ["S", "2i", 0.422, 0.7798, 0.5974]], "relaxed_in": "r²SCAN+rVV10", "before_relaxation": {"source": "a calculated one from the Open Quantum Materials Database", "space_group": "R-3", "cell": {"a": 12.065, "c": 11.792}, "sites": [["Co", "3a", 0, 0, 0], ["Os", "3b", 0, 0, 0.5], ["C", "18f", 0.0428, 0.4259, 0.1266], ["N", "18f", 0.0141, 0.8725, 0.9079], ["N", "18f", 0.0198, 0.7323, 0.1516], ["H", "18f", 0.0002, 0.2043, 0.0436], ["H", "18f", 0.0519, 0.1653, 0.1566], ["H", "18f", 0.0899, 0.1947, 0.8735], ["S", "18f", 0.0253, 0.169, 0.3787]]}}, "values": {"formation_energy_eV_per_atom": -0.151, "energy_above_hull_meV_per_atom": 147, "cohesive_energy_eV_per_atom": 4.19, "band_gap_eV": 0.7, "gap_is_direct": false, "least_direct_gap_eV": 0.72, "density_g_per_cm3": 2.33, "volume_Å3_per_atom": 11.34, "magnetic_order": "antiferromagnetic", "kind_of_order_is_decided_in_this_method": true, "net_moment_μB_per_formula_unit": 0.0, "formation_energy_with_spin_orbit_eV_per_atom": -0.151, "band_gap_with_spin_orbit_eV": 0.66, "dimensions_of_bonding": 0, "is_polar": false, "nearest_neighbours_Å": {"N–H": 1.02, "C–N": 1.17, "C–S": 1.65, "Co–N": 1.95, "Os–S": 2.37}, "neighbours": {"Co": "6 N (2 at 1.95 and 4 at 1.96 Å) [CoN₆ octahedron, angles 87 to 93°]", "Os": "6 S (2 at 2.37, 2 at 2.38 and 2 at 2.42 Å) [OsS₆ octahedron, angles 84 to 96°]", "C1, C2 and C3": "1 N at 1.17 Å and 1 S at 1.65 Å (N–C–S 176 to 179°)", "N1, N2 and N5": "3 H at 1.02 to 1.03 Å and 1 Co at 1.95 to 1.96 Å", "N3, N4 and N6": "1 C at 1.17 Å", "H1, H3, H4, H6, H7 and H9": "1 N at 1.02 Å, facing 1 N at 2.01 to 2.21 Å (N–H···N 143 to 164°)", "H2": "1 N at 1.03 Å, facing 1 N at 1.97 Å (N–H···N 170°)", "H5 and H8": "1 N at 1.02 Å, facing 1 N at 2.37 to 2.48 Å (N–H···N 111 to 128°)", "S1, S2 and S3": "1 C at 1.65 Å and 1 Os at 2.37 to 2.42 Å (C–S–Os 104 to 110°)"}, "lowest_mixture_of_other_formulas": [{"formula": "C3H6N6", "space_group": "P2_1/c", "share_of_atoms": 0.568, "formation_energy_eV_per_atom": -0.23}, {"formula": "(NH4)2S", "space_group": "Fm-3m", "share_of_atoms": 0.188, "formation_energy_eV_per_atom": -0.377, "structure_is_from": "OQMD"}, {"formula": "(NH4)2S5", "space_group": "P2_1/c", "share_of_atoms": 0.085, "formation_energy_eV_per_atom": -0.3, "structure_is_from": "the Materials Project"}, {"formula": "CoS2", "space_group": "Pa-3", "share_of_atoms": 0.068, "formation_energy_eV_per_atom": -0.504, "structure_is_from": "the Materials Project"}, {"formula": "OsS2", "space_group": "Pa-3", "share_of_atoms": 0.068, "formation_energy_eV_per_atom": -0.528, "structure_is_from": "the Materials Project"}, {"formula": "C", "share_of_atoms": 0.023}], "energy_above_that_mixture_meV_per_atom": 147}, "notes_on_the_results": {"notes": ["DFT reaches this structure both by itself and after a learned potential has taken the relaxation's first steps. No distortion of lower symmetry was looked for, except any that an order of spins or orbitals brings, so the crystal may be unstable against one.", "The crystal's relaxation began in space group R-3 with 44 atoms in the primitive cell, and didn't keep that symmetry.", "The strongest bonds, judged by their lengths, form separate CoN₆H₁₈ and OsC₆N₆S₆ groups, and the shortest contact between those is N–H at 1.97 Å. Between atoms other than H it is N–N at 2.96 Å.", "The formation energy is relative to ferromagnetic fcc Co (lower in r²SCAN+rVV10 than its usual form), hcp Os, graphite, N₂ molecules, H₂ molecules and orthorhombic S₈.", "Another structure of this formula, in space group R-3, lies 2 meV per atom above the crystal, which counts as a tie, and its volume is about 2% larger."]}, "run_times": {"relaxation_and_ground_state": ["The learned potential PET-OMat, first guess at the structure, which DFT may not use (44 atoms): 11 s on 4 vCPUs (Intel Xeon).", "r²SCAN+rVV10 single point, 20 runs (spin-polarised): from 26 s (44 atoms, 112 k-points, light settings) to 2.2 min (88 atoms, 50 k-points, light settings) on 16 vCPUs, summing to 18 min.", "r²SCAN+rVV10 relaxation, 4 runs (44 atoms, spin-polarised): from 2.0 min (100 k-points, 2 steps) to 14 min (81 k-points, 20 steps) on 16 vCPUs (Intel Xeon), summing to 22 min.", "r²SCAN+rVV10 single point, 19 runs: from 7 s (44 atoms, 100 k-points, light settings) to 6.0 min (88 atoms, 64 k-points, spin-polarised, light settings) on 16 vCPUs, summing to 33 min.", "r²SCAN+rVV10 relaxation, 11 runs (spin-polarised): from 27 s (44 atoms, 40 k-points, 2 steps) to 9.7 min (88 atoms, 24 k-points, 18 steps) on 16 vCPUs (Intel Xeon), summing to 39 min.", "r²SCAN+rVV10 single point with band energies, 3 runs (88 atoms, spin-polarised): from 62 s (18 k-points, bands at 13 k-points) to 6.8 min (64 k-points, bands at 106 k-points) on 16 vCPUs (Intel Xeon), summing to 12 min.", "r²SCAN+rVV10+SOC single point with band energies (88 atoms, 18 k-points, bands at 13 k-points): 2.7 min on 16 vCPUs (Intel Xeon).", "Together these used 34 vCPU-hours."]}}